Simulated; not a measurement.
{"formula": "W3Mo", "space_group": "Cmmm", "property": "orbital make-up of the electronic states", "method": {"name": "r²SCAN, with Löwdin's projections of the states", "program": "our DFT code", "known_error": "In our tests on 61 crystals, our DFT code and VASP agreed within 0.05 eV on a centre and 1 point on a share nine times in ten, but another choice of orbitals often changes a share by 10 to 60% of itself, and typically moves a centre by 0.1 eV, or by 0.3 for an early metal's d and 0.7 for a metal's p."}, "notes": ["Our DFT code projects the states on free atoms' orbitals, made orthogonal by Löwdin's method, and our own script averages over energy, so counts and shares are approximate.", "A shell's centre is the mean energy of the middle 80% of its filled states, over all its element's atoms, and its marks are the means around their 10% and 90% points. Its count includes its share of the bonds, so a formally empty shell has one too.", "Energies are from the Fermi level, and states are counted down to −17 eV. A shell may have gaps between its marks, so its centre is a mean and needn't be a level. Weight in a distant band can pull a mark far out, and the centre too.", "Densities of states are of both spins, and are converged to about 5%, except beside narrow peaks and in dips. Those at the Fermi level are averaged over about 0.1 eV, so beside a steep edge they take in its tail.", "The rest of the states lies in shells that aren't named, such as most elements' outer s, or in no orbital, as between the atoms. Most metals' empty p shells aren't projected on, so their neighbours' counts and shares take in part of that weight.", "These states are calculated without spin–orbit coupling, which would split W 5d."], "structure": {"cell": {"a": 3.164, "b": 4.476, "c": 8.95}, "sites": [["W", "2a", 0, 0, 0], ["W", "4l", 0, 0.5, 0.2504], ["Mo", "2d", 0, 0, 0.5]], "relaxed_in": "r²SCAN", "starting_structure": "a calculated one from the Alexandria database"}, "values": {"filled_shells": {"W 5d": {"electrons_per_atom": 4.9, "centre_eV": -3.24, "lower_mark_eV": -5.4, "upper_mark_eV": -1.3}, "Mo 4d": {"electrons_per_atom": 5.2, "centre_eV": -3.07, "lower_mark_eV": -5.1, "upper_mark_eV": -1.3}}, "states_at_the_fermi_level_per_eV_per_atom": 0.41, "mean_states_per_eV_per_atom_in_ranges_from_the_fermi_level": {"−1.5 to 0 eV": 0.46, "−0.3 to 0 eV": 0.39, "0 to 0.3 eV": 0.52, "0 to 1.5 eV": 0.74}, "shares_at_the_fermi_level_percent": {"W 5d": 60, "Mo 4d": 26, "the rest": 14}, "states_at_the_fermi_level_per_eV_per_atom_of_its_element": {"W 5d": 0.33, "Mo 4d": 0.42}}, "ground_state": {"method": "r²SCAN", "program": "our DFT code", "energy_above_hull_meV_per_atom": 5, "magnetic_order": "none"}, "notes_on_the_results": {"notes": ["Within 1.5 eV of the Fermi level the density of states, per eV and atom and averaged over about 0.1 eV, is highest (1.00) at +1.45 eV. Within 1.5 eV of the Fermi level it is lowest (0.35) at −0.65 eV."]}, "run_times": {"this_property": ["Our DFT code, r²SCAN single point with density of states (4 atoms, 784 k-points, 5,000-point k-mesh for the density of states): 34 s on 4 vCPUs (AMD EPYC)."]}}